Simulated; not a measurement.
{"formula": "MgZr2F10", "space_group": "C2/c", "property": "band gap", "method": {"name": "HSE06, without phonons or spin–orbit coupling, but for the values that name the coupling", "program": "dft"}, "notes": ["Coordinates of k are in the reciprocal axes of the conventional cell."], "structure": {"cell": {"a": 5.231, "b": 15.962, "c": 8.64, "beta": 107.22}, "sites": [["Mg", "4e", 0, 0.0581, 0.25], ["Zr", "8f", 0.1744, 0.353, 0.0574], ["F", "4e", 0, 0.3384, 0.25], ["F", "4e", 0, 0.8162, 0.25], ["F", "8f", 0.0898, 0.2237, 0.0562], ["F", "8f", 0.1707, 0.0727, 0.0814], ["F", "8f", 0.1826, 0.3712, 0.6022], ["F", "8f", 0.2394, 0.4637, 0.1743]], "relaxed_in": "r²SCAN", "starting_structure": "a guess, made by putting other elements into another crystal's structure, and relaxing or resizing it with learned potentials"}, "values": {"band_gap_eV": 8.24, "gap_type": "direct", "valence_top_at": "Γ", "conduction_bottom_at": "Γ", "least_direct_gap_eV": 8.24, "band_gap_with_spin_orbit_eV": 8.24}, "ground_state": {"method": "r²SCAN", "program": "dft", "energy_above_hull_meV_per_atom": 43, "band_gap_eV": 6.68, "magnetic_order": "none"}, "notes_on_the_results": {"notes": ["The valence bands are as high at a point near k = (0.25, 0, −0.14), to within 0.01 eV.", "Spin–orbit coupling doesn't change the gap in r²SCAN on this structure, and so is taken not to change HSE06's."], "on_the_method": {"known_error": "In our tests on 19 halides to which it gave over 6 eV, HSE06 was 2 eV narrower than the measured gap on average."}}, "run_times": {"this_property": ["HSE06 single point with band energies (26 atoms, 20 k-points, bands at 5 k-points): 25 s on 16 vCPUs (AMD EPYC).", "r²SCAN+SOC single point with band energies (26 atoms, 24 k-points, with a search for the band edges over many further k-points): 20 s on 16 vCPUs (AMD EPYC).", "Together these used 12 vCPU-minutes.", "Of these, the runs added for a study of the band edges with spin–orbit coupling (methods run: r²SCAN+SOC) used 5.3 vCPU-minutes.", "A calculation may also rest on runs that weren't added for it."]}}